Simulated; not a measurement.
{"formula": "Sc5MnPt6", "space_group": "Immm", "property": "relaxed structure and formation energy", "method": {"name": "r²SCAN", "program": "our DFT code", "known_error": "On magnetic metals in our tests, it missed measured formation enthalpies by 0.08 eV per atom and volumes by 2% on average. Its competing phases and elements may have used any of our builds. Put on one zero, their energies agreed within 0.13 meV per atom in nine of ten, but about one magnetic run in fifty ended in another state."}, "notes": ["A learned potential took the relaxation's first steps, and DFT finished it. No distortion of lower symmetry was looked for, except any that an order of spins or orbitals brings, so the crystal may be unstable against one.", "The values with spin–orbit coupling rest on a further run, with no atom moved and the spins started along c. All the others leave it out. In our tests on six compounds, our DFT code and VASP differed by 0.01 eV per atom on average in the coupling's effect on the formation energy.", "The hull is built from a list of measured and predicted phases of these elements, in the same method. Most of those were relaxed by a learned potential and then loosely by DFT, which in a few left the potential's cell as it was.", "In our tests the cohesive energies of 22 transition metals missed by 0.4 eV per atom on average, and a compound carries its elements' errors in proportion.", "The states at the Fermi level are averaged over about 0.1 eV.", "A label such as Sc1 counts that element's sites, in the structure's order.", "The formation energy is relative to hcp Sc (ferromagnetic in r²SCAN, unlike the real metal; the moments lower that metal by about 40 meV per Sc atom), antiferromagnetic δ-Mn (lower in r²SCAN than its usual form) and fcc Pt.", "Our list of phases has no other structure of this formula, so none was compared.", "r²SCAN can give a metal moments that are too large, or that the real one lacks, and can choose the wrong order."], "values": {"formation_energy_eV_per_atom": -1.201, "energy_above_hull_meV_per_atom": 28, "cohesive_energy_eV_per_atom": 5.99, "band_gap_eV": 0.0, "states_at_fermi_level_per_eV_per_atom": 0.49, "unenhanced_sommerfeld_coefficient_mJ_per_K2_per_mol_of_atoms": 1.16, "density_g_per_cm3": 11.61, "volume_Å3_per_atom": 17.29, "magnetic_order": "antiferromagnetic", "kind_of_order_is_decided_in_this_method": true, "net_moment_μB_per_formula_unit": 0.0, "formation_energy_with_spin_orbit_eV_per_atom": -1.173, "band_gap_with_spin_orbit_eV": 0.0, "states_at_fermi_level_with_spin_orbit_per_eV_per_atom": 0.48, "dimensions_of_bonding": 3, "is_polar": false, "nearest_neighbours_Å": {"Sc–Pt": 2.78, "Mn–Pt": 2.84}, "neighbours": {"Sc1": "8 Pt (4 at 2.80 and 4 at 2.83 Å), 4 Sc at 3.26 Å and 2 Mn at 3.27 Å", "Sc2": "8 Pt (2 at 2.78, 4 at 2.83 and 2 at 2.87 Å), 2 Mn at 3.19 Å and 4 Sc (2 at 3.27 and 2 at 3.30 Å)", "Sc3": "8 Pt (2 at 2.79, 2 at 2.81 and 4 at 2.82 Å) and 6 Sc (2 at 3.26, 2 at 3.27 and 2 at 3.30 Å)", "Mn": "8 Pt (4 at 2.84 and 4 at 2.85 Å) and 6 Sc (4 at 3.19 and 2 at 3.27 Å)", "Pt1": "6 Sc (2 at 2.78, 2 at 2.80 and 2 at 2.81 Å), 2 Mn at 2.85 Å and 6 Pt (1 at 3.18, 4 at 3.27 and 1 at 3.36 Å)", "Pt2": "7 Sc at 2.79 to 2.87 Å, 1 Mn at 2.84 Å and 6 Pt at 3.22 to 3.29 Å"}, "lowest_mixture_of_other_formulas": [{"formula": "ScPt", "space_group": "Cmcm", "share_of_atoms": 0.667, "formation_energy_eV_per_atom": -1.32, "structure_is_from": "OQMD"}, {"formula": "ScMnPt2", "space_group": "P4/mmm", "share_of_atoms": 0.333, "formation_energy_eV_per_atom": -1.048, "structure_is_from": "OQMD"}], "energy_above_that_mixture_meV_per_atom": 28}, "structure": {"cell": {"a": 4.602, "b": 6.539, "c": 13.788}, "sites": [["Sc", "2a", 0, 0, 0], ["Sc", "4i", 0, 0, 0.3395], ["Sc", "4j", 0.5, 0, 0.1679], ["Mn", "2d", 0.5, 0, 0.5], ["Pt", "4h", 0, 0.2571, 0.5], ["Pt", "8l", 0, 0.2486, 0.1684]], "relaxed_in": "r²SCAN", "before_relaxation": {"source": "a calculated one from the Alexandria database", "space_group": "Immm", "cell": {"a": 4.617, "b": 6.585, "c": 13.833}, "sites": [["Sc", "2a", 0, 0, 0], ["Sc", "4i", 0, 0, 0.3394], ["Sc", "4j", 0.5, 0, 0.1682], ["Mn", "2d", 0.5, 0, 0.5], ["Pt", "4h", 0, 0.2555, 0.5], ["Pt", "8l", 0, 0.2491, 0.1675]]}}, "notes_on_the_results": {"notes": ["The ScPt in the mixture lies 15 meV per atom below a measured form, which is in space group Pm-3m (COD 1523662)."]}, "run_times": {"relaxation_and_ground_state": ["The learned potential PET-OMat, first guess at the structure, which DFT may not use (12 atoms): 7 s on 4 vCPUs (Intel Xeon).", "Our DFT code, r²SCAN single point (12 atoms, 48 k-points, spin-polarised): 14 s on 4 vCPUs (AMD EPYC).", "Our DFT code, r²SCAN single point, 8 runs (spin-polarised): from 10 s (12 atoms, 240 k-points, light settings) to 66 s (24 atoms, 240 k-points) on 16 vCPUs (AMD EPYC), summing to 4.1 min.", "Our DFT code, r²SCAN relaxation, 3 runs (spin-polarised): from 12 s (12 atoms, 192 k-points, 5 steps) to 93 s (24 atoms, 240 k-points, 4 steps) on 16 vCPUs (AMD EPYC), summing to 2.2 min.", "Our DFT code, r²SCAN single point with band energies (24 atoms, 240 k-points, bands at 154 k-points, spin-polarised): 2.8 min on 16 vCPUs (AMD EPYC).", "Our DFT code, r²SCAN single point with density of states (24 atoms, 50 k-points, 400-point k-mesh for the density of states, spin-polarised): 57 s on 16 vCPUs (AMD EPYC).", "Our DFT code, r²SCAN+SOC single point with density of states (24 atoms, 50 k-points, 400-point k-mesh for the density of states): 3.4 min on 16 vCPUs (AMD EPYC).", "Together these used 3.6 vCPU-hours."]}}